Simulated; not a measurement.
{"defect": "a dangling bond on O, backed by one Si", "passivant": "F", "place": "3.3 Å into the amorphous SiO₂ from interface 1, the Si face, (0001), of 4H-SiC under SiO₂", "stack": "SiO₂ on the polar faces of 4H-SiC", "series": ["one dangling bond's passivants (at H191, a dangling bond on O, backed by one Si) in a stack of SiO₂ on the polar faces of 4H-SiC, by the passivant", "F on the dangling bonds in a stack of SiO₂ on the polar faces of 4H-SiC"], "model": "The clean cell has 282 atoms and is 11.1 × 11.1 Å in the plane. It repeats 15 Å of 4H-SiC and 11 Å of amorphous SiO₂, with no vacuum. In the plane the 4H-SiC has r²SCAN's lattice constant (a = 3.078 Å). The film is one small, fully bonded network of about 2.2 g/cm³, which stands in for the glass. Interface 1 has 11 Si–O bonds to the film, with one C adatom on three Si. Interface 2 has eight C–Si and three C–O bonds to the film. The cell is one of 48 networks that were annealed by switching bonds under a model of springs, with eight H atoms on chosen sorts of site. The learned potential PET-MAD relaxed the lowest, and r²SCAN chose among eight for a low energy, a clean gap, a small field in the channel and a usual density. The cell was aged until 47 anneals and pushes with PET-MAD proposed nothing that r²SCAN put 0.01 eV lower. r²SCAN then relaxed its atoms and its period. A real interface has many local structures, and this is only one.", "method": "Plane-wave PAW DFT in our DFT code, with waves that fade out about a cutoff of 510 eV and end at 561, the one k-point (¼, ¼, ¼) and 0.01 eV of Gaussian smearing. The meta-GGA r²SCAN and the screened hybrid HSE06 each relaxed all the atoms, at a fixed lattice. The learned potential PET-MAD, which knows no charge, relaxed 11 starts of the bare defect and 38 with the passivant, and proposed their forms. Rough neutral single points, and then the relaxed states' orbitals, suggested which charges could be stable with the Fermi level between about -1.6 and 4.7 eV on HSE06's scale below. No charge past ±4 was tried, nor past ±2 in a cell that differs from the clean one only by an O atom or an added H. r²SCAN relaxed the likeliest forms, and any that were built by rule, with the charge +1, 0 or −1 when bare and 0, −1 or −2 with the passivant. In each charge that the passivated one held, it also relaxed any new form among the lowest two that another learned potential found from those forms and 32 or more distortions. For the passivated defect that search had two rounds, whose starts and forms are counted together, repeats included. The second had more and other distortions, and handed up to twice as many forms to r²SCAN. At the last, one or more charges were also relaxed from the next charge's atoms. HSE06 relaxed the lowest of them, and further starts. Each charge's lowest state was then solved again with a free spin and a search for lower electronic states. A charge counts only if it stays at the defect, and its periodic images are removed by this study's own solution of Komsa and Pasquarello's model for layered dielectrics. The single points are only of the charges that HSE06 holds. So small a cell can't show a shallow level. A layer's band edges are calculated apart, in the same functional on a k-mesh, and lined up by the potential at its inner atoms. They are the bulk material's, and lack a thin layer's confinement, though a monolayer's are those of the lone sheet. A crystal's have r²SCAN's shift from spin–orbit coupling, which nothing else has, and a glass's lie in the tails of its bands. No energy has vibrations or temperature.", "known_errors": "Against 10 measured activation energies of H₂'s reaction with dangling bonds and of the H's loss, with zero-point terms, HSE06 was 0.35 eV off on average (16% of their size). That missed our marks, but beat predicting no change between like cases. The others' mean misses were: HISS 0.36 eV (17%), r²SCAN 0.39 eV (18%). At the Si and Ge of a channel, its barriers counted from H₂ in the gas were on average 0.33 eV too low (21%), and its energies to free an H atom 0.48 eV too high (18%). Some of the measured barriers count from H₂ dissolved in the oxide, which could move that first error by 0.1 eV (6%) either way. Those are all in Si, SiGe, SiC or SiO₂, and no other material's, passivant's or step's energy was checked. r²SCAN's anharmonic X–H stretches were on average 2.6% from 12 measured ones, some of them on free surfaces. That failed our check, as it did no better between like cases than predicting no change. Against 10 measured levels of dangling bonds at Si and SiC under SiO₂, HSE06 was 0.58 eV off on average (28% of the gap). That failed our check, as it did no better between like cases than predicting no change. On Si its +1/0 levels were on average 0.31 eV too low (28%), and its 0/−1 levels 0.13 eV too high (12%). On SiC those of a C adatom over a second-layer C, which may not be the measured centre, were 2.01 eV too high (62%). On the hollow site, which was tried afterwards, its +1/0 level was 0.43 eV too low (13%), and its 0/−1 level 0.92 eV too high (28%). Against 46 measured levels of main-group defects in bulk crystals, placed in the middle of such stacks' channels, HSE06 gave a value for 43, and was 0.13 eV off on average (7% of the gap). That missed our marks, but beat predicting no change between like cases. Against 24 measured levels of transition metals placed likewise, HSE06 was 0.18 eV off on average (13% of the gap). That passed our check. Against 9 measured levels in insulators, which are less surely assigned, HSE06 gave a value for 7, and was 0.54 eV off on average (8% of the insulator's calculated gap), mostly too low. That missed our marks, but beat predicting no change between like cases. Against 36 measured valence offsets at insulators, HSE06 was 0.73 eV off on average (36% of their size), mostly too low. That missed our marks, but beat predicting no change between like cases. HSE06's isotropic hyperfine couplings were a median of 22% from 9 measured ones. That missed our marks, but beat predicting no change between like cases. This stack's HSE06 barrier for holes from 4H-SiC into amorphous SiO₂, at its (0001) face, is 0.64 eV (23%) under the median of 4 laboratories' measurements, which span 1.1 eV. This stack's HSE06 barrier for electrons from the valence edge of 4H-SiC into amorphous SiO₂, at its (0001) face, is 0.72 eV (12%) under one laboratory's measurement. A 4×4 k-mesh moved r²SCAN's formation energies of seven defects by up to 0.03 eV (about 1%) in a stack on Si that is 12 Å wide, and a Si vacancy's by 0.18 eV (about 5%) in one of 11 Å. The search for forms had one round unless the method says two, and it can miss a lower one, above all in a glass. After one round, a harder search put some charge over 0.1 eV lower in r²SCAN in 18 of 70 random defects, by 0.55 eV on average (19% of those formation energies) and up to 1.3. After two, a third round did so in 8 of 50 others, by 0.47 eV on average (23% of those formation energies) and up to 1.0. A state with fewer than two unpaired electrons had our DFT code's light search for lower electronic states, and its standard one lowered none of 180 such states. In 139 defects, VASP's r²SCAN levels on the same structures differed by 0.02 eV on average (0.8% of the first layer's HSE06 gap). In 73 cases drawn at random, a wider search from another seed found a passivated form over 0.1 eV lower in r²SCAN for 21, by up to 3.44 eV (74% of its binding energy). In 69 cases, VASP's r²SCAN binding energy on the same structures differed by 0.03 eV on average (0.5%).", "notes": ["The stack was built round an H atom at this site, so a larger passivant may have less room than one that was there as the insulator grew.", "In each charge the search preferred forms in which the passivant stays as a cap on that atom. One with other bonds can be lower.", "In HSE06's charge +1 the passivant has left the defect's own atoms, and bonds to Si175.", "In HSE06's charge 0 the passivant has left the defect's own atoms, and bonds to Si175.", "In HSE06's charge −1 the passivant has left the defect's own atoms, and bonds to Si175.", "In HSE06's charge −2 the passivant has left the defect's own atoms, and bonds to Si175.", "The lone interstitial: In HSE06's charge 0 it brings the new bond Si203–F283. In HSE06's charge −1 it brings the new bond Si203–F283. ", "Where a charge has rebonded, that goes into its binding and reaction energies too.", "Bare: The defect may have further levels in its own layer's wider gap, since a charge whose orbital lies in the bands of 4H-SiC can't be kept on it here.", "With the passivant: In HSE06's charge +1, 0, −1 and −2 every held start rebonded, so that the defect left the site at which it was made, or spread into the glass.", "With the passivant: In r²SCAN charge 0 is the lowest in part of the gap, by its relaxation alone, once the defect has moved to a site nearby, which isn't counted here.", "With the passivant: The defect may have further levels in its own layer's wider gap, since a charge whose orbital lies in the bands of 4H-SiC can't be kept on it here.", "With the passivant: In charge +1 it lies 2.0 Å into the amorphous SiO₂ from interface 1, the Si face, (0001), of 4H-SiC under SiO₂.", "With the passivant: In charge 0 it lies 2.0 Å into the amorphous SiO₂ from interface 1, the Si face, (0001), of 4H-SiC under SiO₂.", "With the passivant: In charge −1 it lies 2.1 Å into the amorphous SiO₂ from interface 1, the Si face, (0001), of 4H-SiC under SiO₂.", "With the passivant: In charge −2 it lies 2.1 Å into the amorphous SiO₂ from interface 1, the Si face, (0001), of 4H-SiC under SiO₂."], "conventions": "Edges, levels and orbitals count from each functional's own valence edge of 4H-SiC, where that layer comes nearest to the bare defect, though a lone interstitial inside that layer counts from the edge at its own place. A built-in field makes that edge vary with depth, which moves any energy that changes the charge. A binding energy is what it takes to remove the passivant, and a reaction energy is negative where passivation gives energy off. An energy at an edge or at mid-gap has the Fermi level there in 4H-SiC, and each defect in its lowest held charge. Atoms keep their numbers in the clean stack, added ones follow those, and z runs across the layers. Each near atom is at its periodic image nearest the defect, so a bond may cross the cell's edge. An IAO charge is an atom's charge in our DFT code's intrinsic atomic orbitals.", "band_edges_eV": {"HSE06": {"4H-SiC": {"valence": 0.0, "conduction": 3.13}, "amorphous SiO₂": {"valence": -2.31, "conduction": 5.17}}, "HISS": {"4H-SiC": {"valence": 0.0, "conduction": 3.67}, "amorphous SiO₂": {"valence": -2.66, "conduction": 5.88}}, "TASK": {"4H-SiC": {"valence": 0.0, "conduction": 2.96}, "amorphous SiO₂": {"valence": -2.13, "conduction": 6.36}}, "r²SCAN": {"4H-SiC": {"valence": 0.0, "conduction": 2.6}, "amorphous SiO₂": {"valence": -1.88, "conduction": 4.48}}, "G₀W₀ from HSE06, in the bulk crystal, on HSE06's scale, with no like correction to the defect's levels": {"known_error": "G₀W₀'s edges aren't shown to be better than the hybrids'. It has no vertex terms or vibrations, its gap of Si is 1.41 eV, or 26% over the 1.12 measured at room temperature, and a start from r²SCAN made seven crystals' gaps 6 to 15% narrower.", "4H-SiC": {"valence": -0.68, "conduction": 3.01}}}, "binding_energy_eV": {"against a free F atom": {"with both in charge 0": {"HSE06": 5.02, "HISS": 5.19}, "with both in charge −1": {"HSE06": 4.41, "HISS": 4.71, "r²SCAN": 4.81}, "at the valence edge": {"HSE06": 6.01, "HISS": 6.61}, "at mid-gap": {"HSE06": 4.54, "HISS": 4.88, "r²SCAN": 4.81}, "at the conduction edge": {"HSE06": 4.6, "HISS": 4.89, "r²SCAN": 4.87}}, "against interstitial F, as found at one place 3.2 Å into the amorphous SiO₂": {"at the valence edge, where HSE06 gives that the charge 0": {"HSE06": 5.44}, "at mid-gap, where HSE06 gives that the charge −1": {"HSE06": 2.56, "r²SCAN": 2.38}, "at the conduction edge, where HSE06 gives that the charge −1": {"HSE06": 1.05, "r²SCAN": 1.15}}}, "reaction_energy_at_mid-gap_eV": {"exchanging atoms with F₂ molecules": {"HSE06": -3.76, "HISS": -4.23, "r²SCAN": -3.95}, "from HF, giving off 1/2 H₂": {"HSE06": -0.86, "HISS": -1.19, "r²SCAN": -1.13}}, "effect on the gap of 4H-SiC": {"bare, it has a deep level in the gap; with the passivant, it has a deep level in the gap, with a charge that has rebonded": ["HSE06", "HISS", "TASK", "r²SCAN"]}, "lowest_held_charges_as_the_Fermi_level_rises_through_that_gap": {"bare": {"HSE06": ["0", "−1"], "HISS": ["0", "−1"], "TASK": ["0", "−1"], "r²SCAN": ["0", "−1"]}, "passivated": {"HSE06": ["+1", "0", "−1", "−2"], "HISS": ["+1", "0", "−1", "−2"], "TASK": ["+1", "0", "−1", "−2"], "r²SCAN": ["−1", "−2"]}}, "charge_transition_levels_eV": {"bare": {"0/−1": {"HSE06": 1.09, "HISS": 1.53, "TASK": 0.44, "r²SCAN": 0.59}}, "passivated": {"+1/0": {"HSE06": 1.0, "HISS": 1.41, "TASK": 0.36}, "0/−1": {"HSE06": 1.7, "HISS": 2.01, "TASK": 1.08}, "−1/−2": {"HSE06": 2.95, "HISS": 3.49, "TASK": 2.64, "r²SCAN": 2.54}}}, "agreement_of_the_functionals": {"spread_of_the_binding_energy_at_mid-gap": "0.34 eV, or 7% of HSE06's binding energy", "all_give_the_reaction_with_the_elements_one_sign": true}, "bare_at_mid-gap_in_HSE06": [{"charge": "−1", "net_spin_moment_mu_B": 0, "atoms": [{"atom": "O190", "bonds_angstrom": {"Si200": 1.528}, "iao_charge": -1.03, "iao_charge_in_the_clean_stack": -0.85}], "largest_move_of_a_host_atom_angstrom": {"within 5 Å": 0.26, "beyond": 0.11}, "localised_orbitals": [{"eV": -0.56, "spin": "both", "filling": 1.0, "share_on_the_near_atoms": 0.44, "largest_shares": {"O190": 0.32}}, {"eV": 1.03, "spin": "both", "filling": 1.0, "share_on_the_near_atoms": 0.99, "largest_shares": {"O190": 0.82}}, {"eV": 1.03, "spin": "both", "filling": 1.0, "share_on_the_near_atoms": 0.98, "largest_shares": {"O190": 0.83}}], "included_correction_for_periodic_images_eV": 0.18}], "passivated_in_HSE06": [{"charge": "+1", "net_spin_moment_mu_B": 1, "atoms": [{"atom": "F283", "bonds_angstrom": {"Si175": 1.591}, "iao_charge": -0.52}, {"atom": "O190", "bonds_angstrom": {"Si200": 1.649}, "iao_charge": -0.49, "iao_charge_in_the_clean_stack": -0.85}, {"atom": "Si175", "bonds_angstrom": {"F283": 1.591, "C159": 1.83, "C157": 1.842, "C160": 1.872}, "bond_angles_degrees": [101.7, 108.1, 108.6, 109.6, 110.0, 118.3], "iao_charge": 1.37, "iao_charge_in_the_clean_stack": 0.99}, {"atom": "C181", "bonds_angstrom": {"H182": 1.081, "C160": 1.728, "Si176": 1.833, "Si178": 1.843}, "bond_angles_degrees": [64.7, 65.5, 108.8, 111.6, 121.9, 122.0], "iao_charge": -0.64, "iao_charge_in_the_clean_stack": -0.78}], "new_bonds_angstrom": {"C160–C181": 1.73, "Si175–F283": 1.59}, "broken_bonds_angstrom": {"Si175–C181": 2.76}, "largest_move_of_a_host_atom_angstrom": {"within 5 Å": 0.71, "beyond": 0.14}, "hirshfeld_spins": {"O190": 0.87}, "hyperfine_couplings_MHz": [{"atom": "O190", "isotope": "O-17", "isotropic": -35.4, "principal_values": [-310.5, 101.4, 103.0]}, {"atom": "Si200", "isotope": "Si-29", "isotropic": 41.7, "principal_values": [39.8, 42.0, 43.4]}, {"atom": "O227", "isotope": "O-17", "isotropic": -7.8, "principal_values": [-26.7, 1.6, 1.7]}, {"atom": "F283", "isotope": "F-19", "isotropic": 4.0, "principal_values": [-0.8, -0.4, 13.1]}], "localised_orbitals": [{"eV": 1.24, "spin": "down", "filling": 0.0, "share_on_the_near_atoms": 0.98, "largest_shares": {"O190": 0.83}}], "included_correction_for_periodic_images_eV": 0.05}, {"charge": "0", "net_spin_moment_mu_B": 0, "atoms": [{"atom": "F283", "bonds_angstrom": {"Si175": 1.577}, "iao_charge": -0.5}, {"atom": "O190", "bonds_angstrom": {"Si200": 1.53}, "iao_charge": -1.04, "iao_charge_in_the_clean_stack": -0.85}, {"atom": "Si175", "bonds_angstrom": {"F283": 1.577, "C159": 1.832, "C157": 1.843, "C160": 1.875}, "bond_angles_degrees": [102.6, 108.0, 108.6, 109.3, 109.7, 118.2], "iao_charge": 1.37, "iao_charge_in_the_clean_stack": 0.99}, {"atom": "C181", "bonds_angstrom": {"H182": 1.084, "C160": 1.733, "Si176": 1.832, "Si178": 1.84}, "bond_angles_degrees": [64.7, 65.4, 108.7, 111.9, 121.5, 122.6], "iao_charge": -0.63, "iao_charge_in_the_clean_stack": -0.78}], "new_bonds_angstrom": {"C160–C181": 1.73, "Si175–F283": 1.58}, "broken_bonds_angstrom": {"Si175–C181": 2.76}, "largest_move_of_a_host_atom_angstrom": {"within 5 Å": 0.71, "beyond": 0.14}, "localised_orbitals": [{"eV": -0.65, "spin": "both", "filling": 1.0, "share_on_the_near_atoms": 0.87, "largest_shares": {"O190": 0.63}}, {"eV": 0.97, "spin": "both", "filling": 1.0, "share_on_the_near_atoms": 0.98, "largest_shares": {"O190": 0.83}}, {"eV": 0.98, "spin": "both", "filling": 1.0, "share_on_the_near_atoms": 0.98, "largest_shares": {"O190": 0.82}}], "included_correction_for_periodic_images_eV": -0.06, "near_atoms_angstrom": {"F283": [-0.83, 0.58, -1.3], "O190": [0.83, -0.58, 1.3], "Si200": [-0.47, 0.12, 1.69], "O278": [-1.83, -0.2, 0.81], "O244": [-0.43, 1.81, 1.72], "O279": [2.28, -0.17, -1.1], "H182": [-0.55, 2.46, -1.07], "O234": [-0.07, -2.5, -1.18], "Si175": [-0.93, 0.62, -2.87], "O227": [-1.09, -0.31, 3.18], "C159": [0.39, -0.53, -3.39], "Si219": [3.3, -1.29, -0.44], "O253": [-3.14, -1.43, -1.11], "C181": [-0.37, 3.14, -1.89], "O267": [3.55, -1.49, 1.13], "C160": [-0.52, 2.36, -3.43], "O230": [-3.64, 1.77, -1.13], "C157": [-2.66, 0.24, -3.38], "Si178": [1.18, 3.06, -2.89], "O269": [2.46, 1.06, 3.54], "Si176": [-1.71, 3.8, -2.95]}}, {"charge": "−1", "net_spin_moment_mu_B": 1, "atoms": [{"atom": "F283", "bonds_angstrom": {"Si175": 1.582}, "iao_charge": -0.51}, {"atom": "O190", "bonds_angstrom": {"Si200": 1.529}, "iao_charge": -1.04, "iao_charge_in_the_clean_stack": -0.85}, {"atom": "C181", "bonds_angstrom": {"H182": 1.081, "Si178": 1.916, "Si176": 1.916}, "bond_angles_degrees": [87.8, 135.6, 136.6], "iao_charge": -0.64, "iao_charge_in_the_clean_stack": -0.78}, {"atom": "Si175", "bonds_angstrom": {"F283": 1.582, "C160": 1.846, "C159": 1.856, "C157": 1.869}, "bond_angles_degrees": [105.1, 108.0, 109.6, 110.1, 110.3, 113.5], "iao_charge": 1.36, "iao_charge_in_the_clean_stack": 0.99}], "new_bonds_angstrom": {"Si175–F283": 1.58}, "broken_bonds_angstrom": {"Si175–C181": 3.17}, "largest_move_of_a_host_atom_angstrom": {"within 5 Å": 1.06, "beyond": 0.1}, "hirshfeld_spins": {"C181": 0.65}, "hyperfine_couplings_MHz": [{"atom": "C181", "isotope": "C-13", "isotropic": 90.3, "principal_values": [16.0, 19.2, 235.6]}, {"atom": "F283", "isotope": "F-19", "isotropic": 143.4, "principal_values": [107.0, 108.2, 215.1]}, {"atom": "H182", "isotope": "H-1", "isotropic": -52.5, "principal_values": [-87.1, -54.2, -16.2]}, {"atom": "Si176", "isotope": "Si-29", "isotropic": 40.6, "principal_values": [36.2, 40.3, 45.3]}], "localised_orbitals": [{"eV": 1.18, "spin": "up", "filling": 1.0, "share_on_the_near_atoms": 0.98, "largest_shares": {"O190": 0.83}}, {"eV": 1.18, "spin": "down", "filling": 1.0, "share_on_the_near_atoms": 0.97, "largest_shares": {"O190": 0.83}}, {"eV": 1.18, "spin": "up", "filling": 1.0, "share_on_the_near_atoms": 0.98, "largest_shares": {"O190": 0.82}}, {"eV": 1.18, "spin": "down", "filling": 1.0, "share_on_the_near_atoms": 0.98, "largest_shares": {"O190": 0.82}}, {"eV": 3.53, "spin": "down", "filling": 0.0, "share_on_the_near_atoms": 0.61, "largest_shares": {"C181": 0.32, "Si176": 0.08, "Si178": 0.08}}], "included_correction_for_periodic_images_eV": 0.19}, {"charge": "−2", "net_spin_moment_mu_B": 0, "atoms": [{"atom": "F283", "bonds_angstrom": {"Si175": 1.574}, "iao_charge": -0.51}, {"atom": "O190", "bonds_angstrom": {"Si200": 1.529}, "iao_charge": -1.04, "iao_charge_in_the_clean_stack": -0.85}, {"atom": "Si175", "bonds_angstrom": {"F283": 1.574, "C160": 1.835, "C159": 1.868, "C157": 1.881}, "bond_angles_degrees": [103.0, 108.0, 109.3, 109.8, 112.8, 113.9], "iao_charge": 1.36, "iao_charge_in_the_clean_stack": 0.99}, {"atom": "C181", "bonds_angstrom": {"H182": 1.075, "Si176": 1.827, "Si178": 1.827}, "bond_angles_degrees": [89.1, 132.4, 133.4], "iao_charge": -0.96, "iao_charge_in_the_clean_stack": -0.78}], "new_bonds_angstrom": {"Si175–F283": 1.57}, "broken_bonds_angstrom": {"Si175–C181": 3.21}, "largest_move_of_a_host_atom_angstrom": {"within 5 Å": 1.51, "beyond": 0.2}, "localised_orbitals": [{"eV": -0.12, "spin": "both", "filling": 1.0, "share_on_the_near_atoms": 0.9, "largest_shares": {"O190": 0.65}}, {"eV": 1.47, "spin": "both", "filling": 1.0, "share_on_the_near_atoms": 0.98, "largest_shares": {"O190": 0.82}}, {"eV": 1.49, "spin": "both", "filling": 1.0, "share_on_the_near_atoms": 0.98, "largest_shares": {"O190": 0.83}}, {"eV": 2.49, "spin": "both", "filling": 1.0, "share_on_the_near_atoms": 0.62, "largest_shares": {"C181": 0.49}}], "included_correction_for_periodic_images_eV": 0.6}], "higher_forms_with_the_passivant": {"charge 0": {"HSE06": [{"eV_higher": 0.44, "net_spin_moment_mu_B": 2, "new_bonds_angstrom": {"Si175–F283": 1.59}, "broken_bonds_angstrom": {"Si175–C181": 3.18}}]}, "charge −1": {"r²SCAN": [{"eV_higher": 1.91, "net_spin_moment_mu_B": 1, "new_bonds_angstrom": {"Si211–F283": 1.67}}, {"eV_higher": 2.25, "net_spin_moment_mu_B": 1, "new_bonds_angstrom": {"Si200–F283": 1.65}}, {"eV_higher": 2.43, "net_spin_moment_mu_B": 1, "new_bonds_angstrom": {"Si200–F283": 1.63}}]}, "charge −2": {"r²SCAN": [{"eV_higher": 0.46, "net_spin_moment_mu_B": 0, "new_bonds_angstrom": {"Si211–F283": 1.67}}]}}, "charges_tried_and_not_held_with_the_passivant": {"HSE06": {"+2": "a hole lay in the stack's own filled states, wholly or in part"}}, "run_times": ["r²SCAN relaxation in our DFT code, 19 runs (281 to 283 atoms): 45 to 1,543 s each on 16 vCPUs (AMD EPYC, Intel Xeon, Intel Xeon 6975P-C).", "search of the defect's forms with the learned potential PET-MAD, 5 runs (281 to 283 atoms): 231 to 644 s each on 16 vCPUs (AMD EPYC, Intel Xeon).", "r²SCAN single point with a search for lower states in our DFT code, 4 runs (281 to 283 atoms): 97 to 259 s each on 16 vCPUs (AMD EPYC, AMD EPYC 9755).", "r²SCAN rough single points on the proposed forms in our DFT code, 11 runs (281 to 283 atoms): 55 to 144 s each on 16 vCPUs (AMD EPYC, AMD EPYC 9755, Intel Xeon, Intel Xeon 6975P-C).", "r²SCAN relaxation in our DFT code, 17 runs (282 atoms): 10 to 32 s each on one H100.", "relaxations with a learned potential, and not DFT, 6 runs (282 to 283 atoms): 7 to 17 s each on one shared H100.", "r²SCAN single point with a search for lower states in our DFT code, 2 runs (282 atoms): 15 to 17 s each on one H100.", "HSE06 relaxation in our DFT code, 5 runs (281 to 283 atoms): 221 to 4,913 s each on 16 vCPUs (AMD EPYC, Intel Xeon, Intel Xeon 6975P-C).", "HSE06 single point with a search for lower states in our DFT code, 3 runs (281 to 282 atoms): 29 to 55 s each on one H200.", "HSE06 relaxation in our DFT code, 6 runs (282 atoms): 15 to 188 s each on one H100.", "HSE06 single point with a search for lower states in our DFT code, 5 runs (282 atoms): 32 to 106 s each on one H100.", "HSE06 relaxation in our DFT code, 2 runs (281 atoms): 16 to 19 s each on one H200.", "HISS single point with a search for lower states in our DFT code, 3 runs (281 to 282 atoms): 53 to 82 s each on one H200.", "TASK single point with a search for lower states in our DFT code, 3 runs (281 to 282 atoms): 84 to 277 s each on 16 vCPUs (AMD EPYC).", "HISS single point with a search for lower states in our DFT code, 4 runs (282 atoms): 46 to 95 s each on one H100.", "TASK single point with a search for lower states in our DFT code, 4 runs (282 atoms): 14 to 24 s each on one H100.", "HSE06 single point with a search for lower states in our DFT code, 2 runs (283 atoms): 767 to 952 s each on 32 vCPUs (AMD EPYC, Intel Xeon)."]}